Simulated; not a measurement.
{"formula": "BaMg2Si2O7", "space_group": "C2/c", "property": "band gap", "method": {"name": "HSE06, without phonons or spin–orbit coupling, but for the values that name the coupling", "program": "dft"}, "notes": ["Coordinates of k are in the reciprocal axes of the conventional cell."], "values": {"band_gap_eV": 6.47, "gap_type": "indirect", "valence_top_at": "zone-boundary point k = (0.5, 0.5, −0.5)", "conduction_bottom_at": "Γ", "least_direct_gap_eV": 6.57, "least_direct_gap_at": "Γ", "band_gap_with_spin_orbit_eV": 6.47}, "structure": {"cell": {"a": 7.245, "b": 12.688, "c": 13.755, "beta": 90.21}, "sites": [["Ba", "8f", 0.1996, 0.0179, 0.1204], ["Mg", "4e", 0, 0.2293, 0.25], ["Mg", "4e", 0, 0.7691, 0.25], ["Mg", "8f", 0.0391, 0.235, 0.5095], ["Si", "8f", 0.1762, 0.3957, 0.6207], ["Si", "8f", 0.2142, 0.3729, 0.1337], ["O", "8f", 0.0049, 0.3204, 0.8654], ["O", "8f", 0.0762, 0.2741, 0.1138], ["O", "8f", 0.0911, 0.483, 0.1204], ["O", "8f", 0.1148, 0.1158, 0.9408], ["O", "8f", 0.1704, 0.1151, 0.2957], ["O", "8f", 0.222, 0.1418, 0.7536], ["O", "8f", 0.2514, 0.1394, 0.486]], "relaxed_in": "r²SCAN", "starting_structure": "a measured one from the Crystallography Open Database"}, "ground_state": {"method": "r²SCAN", "program": "dft", "energy_above_hull_meV_per_atom": 3, "band_gap_eV": 5.45, "magnetic_order": "none"}, "notes_on_the_results": {"notes": ["Spin–orbit coupling doesn't change the gap in r²SCAN on this structure, and so is taken not to change HSE06's."], "on_the_method": {"known_error": "In our tests on 19 crystals other than halides to which it gave over 6 eV, HSE06 missed the measured gap, mostly an edge of absorption, by 0.65 eV on average, and was usually too narrow."}}, "run_times": {"this_property": ["HSE06 single point with band energies (48 atoms, 12 k-points, bands at 3 k-points): 56 s on 16 vCPUs (AMD EPYC).", "r²SCAN+SOC single point with band energies (48 atoms, 16 k-points, with a search for the band edges over many further k-points): 43 s on 16 vCPUs (AMD EPYC).", "Together these used 26 vCPU-minutes.", "Of these, the runs added for a study of the band edges with spin–orbit coupling (methods run: r²SCAN+SOC) used 11 vCPU-minutes.", "A calculation may also rest on runs that weren't added for it."]}}